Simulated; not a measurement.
{"formula": "ZnSn(BO3)2", "space_group": "R-3", "property": "elastic stiffness", "method": {"name": "r²SCAN, from the stresses under strains of about 1% with the atoms relaxed, at 0 K", "program": "dft", "known_error": "In our tests of r²SCAN on semiconductors and insulators without moments, the bulk modulus was typically 6% from the measured one (167 crystals), and the shear modulus 4%, mostly too high (57)."}, "notes": ["The constants are the independent ones, in Voigt's notation, with x along a and y in the plane of a and b.", "The first three moduli are a polycrystal's, as Hill's means of Reuss's and Voigt's bounds, and they give the sound speeds and the Debye temperature. The hydrostatic bulk modulus is a single crystal's, in the limit of zero pressure. The minimum conductivity is Cahill's estimate of what vibrations alone would carry in the same solid fully disordered, at high temperature, and isn't the crystal's.", "An elastically stable crystal can still have unstable vibrations.", "The values leave out spin–orbit coupling.", "The remaining notes are on the crystal's structure and ground state.", "The gap in r²SCAN is typically 20 to 30% too narrow, by our tests."], "structure": {"cell": {"a": 4.727, "c": 14.937}, "sites": [["Zn", "3a", 0, 0, 0], ["Sn", "3b", 0, 0, 0.5], ["B", "6c", 0, 0, 0.2484], ["O", "18f", 0.0047, 0.2935, 0.2483]], "relaxed_in": "r²SCAN", "starting_structure": "a calculated one, made by putting other elements into a structure from the Materials Project or the Crystallography Open Database and relaxing it with the learned potential PET-OMat"}, "values": {"bulk_modulus_GPa": 170, "shear_modulus_GPa": 77.5, "young_modulus_GPa": 202, "poisson_ratio": 0.3, "elastically_stable": true, "elastic_constants_GPa": {"C11": 352, "C12": 133, "C13": 100, "C33": 212, "C44": 57.2, "C14": 14.5, "C15": 15.8}, "density_g_per_cm3": 5.2, "hydrostatic_bulk_modulus_GPa": 163, "bulk_modulus_bounds_GPa": [163, 176], "shear_modulus_bounds_GPa": [71.3, 83.6], "universal_anisotropy_index": 0.95, "bulk_over_shear_modulus": 2.19, "young_moduli_along_x_y_z_GPa": [267, 267, 171], "linear_compressibilities_along_x_y_z_per_TPa": [1.35, 1.35, 3.43], "longitudinal_sound_speed_km_per_s": 7.24, "transverse_sound_speed_km_per_s": 3.86, "mean_sound_speed_km_per_s": 4.31, "debye_temperature_K": 603, "minimum_lattice_thermal_conductivity_W_per_m_K": 1.8}, "ground_state": {"method": "r²SCAN", "program": "dft", "energy_above_hull_meV_per_atom": 12, "magnetic_order": "none"}, "run_times": {"this_property": ["r²SCAN relaxation in a fixed cell for the elastic constants, 4 runs (10 atoms, 200 k-points): from 10 s (4 steps) to 18 s (5 steps) on 16 vCPUs (AMD EPYC), summing to 52 s."]}}